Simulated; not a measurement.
{"material": "amorphous Ta₁O₁.₈₂N₀.₄₅ on Ge", "family": "amorphous insulators on silicon, germanium and other cubic channels", "design": {"channel": "Ge", "host": "Ta", "guest": null, "share": 0.3, "nitrogen": 0.2}, "what": "band alignment of amorphous Ta₁O₁.₈₂N₀.₄₅ and Ge(001), as the mean of 10 stacks", "method": "A stack is periodic, with two abrupt interfaces on Ge(001), and has no native oxide, interlayer, hydrogen or fixed charge. The insulator has just enough extra anions to take the electrons of the faces' cut bonds. The insulator was melted and quenched between the faces by the learned potential PET-MAD, with every mass set to 25 u, under restraints that keep the channel whole, its back bonds free of anions, the anions apart and the film unpolarised. Then r²SCAN relaxed it for up to about eight steps at one k-point, with the channel's inner planes held, and lined up the two sides by the potentials at their atoms. The insulator's edges are medians over 6 cells of the glass alone, which PET-MAD quenched and r²SCAN relaxed. They are from PBE0 with 1/ε∞ of exact exchange, in one snapshot of PET-MAD's zero-point and 300 K vibrations. The channel's edges are HSE06's at r²SCAN's lattice, with the valence edge raised as spin–orbit coupling raises r²SCAN's. The code is our DFT code, but for the channel's lattice and spin–orbit shift and the glass's ε∞, which are VASP's. The optical permittivity is from r²SCAN in VASP.", "check_against_measurements": {"summary": "This method failed its check, against internal photoemission from one group on 12 channels and photoemission from seven groups on silicon. Between channels, a change in the insulator's conduction edge over the channel's valence edge was 0.68 eV off (root mean square), where 0.5 was allowed and predicting no change gives 0.70. A change of insulator was 0.69 eV off for electrons, against 0.64, and 0.87 for holes, against 0.92. Without silica, both were about twice as far off as predicting no change. Against internal photoemission, the conduction edges of insulators other than silica lay 0.5 eV too low on silicon, on average, and 0.5 eV too high on germanium. Barriers for holes were 0.7 eV too high on average, and Al₂O₃'s and HfO₂'s on silicon 0.9 to 2.3 eV too high. Nine of the alloy channels weren't compared, SiGe among them. The channel's gap, which the barrier for electrons subtracts, is unchecked, as are the density, the permittivity and the bonds.", "properties": {}}, "caveats": ["The potential feels no long-range field, and it sets where the ions near the interface end up, and so the interface's dipole. Melting eight pairs again in r²SCAN moved their mean barriers by up to 0.7 eV, and the standard errors leave that out.", "A stack has a gap if r²SCAN gives it over 0.3 eV at its one k-point. The others are averaged in, and the mean is unsound if they are the majority.", "By our own rule, a cell is partly crystallised if its cations' strongest Bragg peak is over half a perfect crystal's. Glassy ones have 0.15 to 0.4 of it, and some lie between.", "The hybrid's gaps of these glasses can miss those of real films by about 2 eV either way. Silica's is 9.9 eV against a measured 8.9 (Afanas'ev and Stesmans, 2000)."], "percent_of_stacks_with_a_gap": 100.0, "channel_gap_ev": 0.618, "values": {"electron_barrier_ev": 1.227, "hole_barrier_ev": 2.331, "insulator_gap_ev": 4.176, "density_g_cm3": 7.367, "optical_permittivity": 4.704}, "standard_errors_of_sampling": {"electron_barrier_ev": 0.141, "hole_barrier_ev": 0.139, "insulator_gap_ev": 0.057, "density_g_cm3": 0.04, "optical_permittivity": 0.062}, "standard_deviation_between_stacks_ev": 0.426, "with_the_glass_edges_from": {"r2scan": {"electron_barrier_ev": 0.74, "hole_barrier_ev": 1.809}, "hse06": {"electron_barrier_ev": 1.078, "hole_barrier_ev": 2.31}, "dielectric_dependent_pbe0_at_rest": {"electron_barrier_ev": 1.352, "hole_barrier_ev": 2.515}}, "partly_crystallised_but_counted_with_the_rest": {"stacks": "0 of 10", "cells_of_the_glass": "0 of 6"}, "definitions": "The barrier for holes is the channel's valence edge less the insulator's, and that for electrons is the insulator's conduction edge less the channel's. By our own rule, the glass's valence edge passes over one filled level for every 20 anions, which in oxides usually puts it 0.2 to 0.7 eV under the highest, and with nitrogen can put it further. Its conduction edge passes over up to as many empty levels that are spread over fewer than ten atoms.", "run_times": ["r²SCAN and HSE06 on the channel's crystal in our DFT code (8 atoms): 44 s on 16 vCPUs (Intel Xeon).", "melt, quench and vibrations of the glass with PET-MAD, 6 runs (98 atoms): 875 to 1,927 s each on 4 vCPUs (AMD EPYC, Intel Xeon).", "r²SCAN relaxation of the glass in our DFT code, 6 runs (98 atoms): 231 to 606 s each on 16 vCPUs (AMD EPYC, Intel Xeon).", "levels of the glass in our DFT code, once with HSE06 and twice with dielectric-dependent PBE0, 6 runs (98 atoms): 158 to 317 s each on 16 vCPUs (AMD EPYC).", "melt and quench of the insulator on the channel with PET-MAD, 10 runs (227 atoms): 676 to 1,811 s each on 16 vCPUs (AMD EPYC, Intel Xeon).", "r²SCAN relaxation of the stack in our DFT code, 10 runs (227 atoms): 217 to 669 s each on 16 vCPUs (AMD EPYC, Intel Xeon)."]}